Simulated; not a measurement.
{"material": "amorphous Al₀.₆Mg₀.₄O₁.₃ on monolayer WS₂", "family": "amorphous insulators on monolayer channels", "design": {"channel": "WS2", "host": "Al", "guest": "Mg", "share": 0.4, "nitrogen": 0}, "what": "one cell of amorphous Al₀.₆Mg₀.₄O₁.₃", "formula": "Al34Mg23O74", "method": "Quenched from the melt with the learned potential PET-MAD, which also gave the vibrations, and relaxed with its cell in r²SCAN (our DFT code). The gap with vibrations is from one snapshot, so its difference from the gap at rest is noisy. A gap is at Γ. It passes over one filled level for every 20 anions, and up to as many empty ones that are spread over fewer than ten atoms. The optical permittivity is from r²SCAN in VASP.", "check_against_measurements": {"summary": "This method failed its check, against 20 barriers for holes by photoemission on MoS₂ and WS₂ of one or more layers. A change of insulator was 1.31 eV off (root mean square), where 0.5 was allowed and predicting no change gives 1.28. The values were 1.0 eV off, and the worst, one each of TiO₂ and ZnO, 2.5 eV. Three changes of channel on silica were 0.95 eV off, against 0.57. Six conduction edges by internal photoemission were from 0.4 eV too low to 1.4 eV too high. These figures are from before hydrogen was tethered to the anions in the melt. The channel's gap, which the barrier for electrons subtracts, is unchecked, as are the density, the permittivity and the bonds.", "properties": {}}, "caveats": ["By our own rule, a cell is partly crystallised if its cations' strongest Bragg peak is over half a perfect crystal's. Glassy ones have 0.15 to 0.4 of it, and some lie between.", "The hybrid's gaps of these glasses can miss those of real films by about 2 eV either way. Silica's is 9.9 eV against a measured 8.9 (Afanas'ev and Stesmans, 2000)."], "quench_ps": 13.8, "partly_crystallised": false, "density_g_cm3": 2.929, "optical_permittivity_zz": 2.711, "gap_ev": {"r2scan": 4.149, "hse06": 5.184, "dielectric_dependent_pbe0": 7.086, "dielectric_dependent_pbe0_with_vibrations": 6.652}, "cations": {"Al": {"anions_around": 4.382, "median_bond_angstrom": 1.789}, "Mg": {"anions_around": 4.522, "median_bond_angstrom": 2.024}}, "largest_force_left_ev_angstrom": 0.029, "structure_from_learned_potential": {"lattice_angstrom": [[11.455, 0.0, 0.0], [0.0, 11.455, 0.0], [0.0, 0.0, 11.455]], "sites_fractional": [["O", 0.0545, 0.611, 0.7807], ["Al", 0.5605, 0.9558, 0.2403], ["Al", 0.4468, 0.5834, 0.8496], ["Mg", 0.7124, 0.8988, 0.0299], ["O", 0.6917, 0.6199, 0.3168], ["O", 0.2805, 0.0381, 0.0283], ["O", 0.3579, 0.1492, 0.6651], ["O", 0.2018, 0.8318, 0.2693], ["Al", 0.756, 0.095, 0.5967], ["O", 0.1313, 0.4085, 0.875], ["Al", 0.7781, 0.1074, 0.1449], ["O", 0.5394, 0.7763, 0.7287], ["O", 0.3371, 0.49, 0.4618], ["Mg", 0.7849, 0.7338, 0.2283], ["O", 0.043, 0.152, 0.4753], ["O", 0.9124, 0.4677, 0.6937], ["O", 0.1591, 0.6917, 0.0837], ["Mg", 0.9063, 0.6986, 0.81], ["Al", 0.6732, 0.4685, 0.2781], ["O", 0.2967, 0.6339, 0.8831], ["O", 0.2191, 0.6861, 0.624], ["O", 0.9915, 0.3886, 0.4799], ["Mg", 0.6689, 0.1536, 0.9036], ["O", 0.7973, 0.5783, 0.9094], ["O", 0.1323, 0.0342, 0.645], ["Al", 0.1889, 0.6811, 0.7709], ["O", 0.707, 0.3682, 0.7558], ["O", 0.5669, 0.1069, 0.2748], ["Al", 0.0174, 0.9981, 0.5299], ["Al", 0.6482, 0.7336, 0.4095], ["Al", 0.0843, 0.7852, 0.1846], ["Mg", 0.0862, 0.9423, 0.7786], ["O", 0.5395, 0.2243, 0.7791], ["Mg", 0.5287, 0.2062, 0.1304], ["Mg", 0.446, 0.5274, 0.1377], ["O", 0.5518, 0.93, 0.086], ["Al", 0.6204, 0.1915, 0.4003], ["Al", 0.9665, 0.5587, 0.2965], ["O", 0.4553, 0.3761, 0.6427], ["Al", 0.2502, 0.7532, 0.9712], ["O", 0.7498, 0.4552, 0.527], ["O", 0.2152, 0.3115, 0.3658], ["Al", 0.6834, 0.597, 0.0143], ["Al", 0.4825, 0.2286, 0.6064], ["Mg", 0.3979, 0.1114, 0.3315], ["O", 0.5111, 0.4703, 0.2888], ["O", 0.3229, 0.8923, 0.6006], ["Mg", 0.2313, 0.9799, 0.1795], ["O", 0.2872, 0.2152, 0.8672], ["Al", 0.1619, 0.5443, 0.1436], ["O", 0.9573, 0.7133, 0.2432], ["O", 0.6796, 0.4775, 0.1139], ["O", 0.6942, 0.2163, 0.0734], ["Al", 0.991, 0.2625, 0.5693], ["O", 0.8561, 0.4535, 0.2636], ["Al", 0.8927, 0.5032, 0.5404], ["Mg", 0.1637, 0.4565, 0.439], ["Al", 0.3437, 0.4844, 0.6142], ["Al", 0.7343, 0.331, 0.609], ["Al", 0.1693, 0.1696, 0.3904], ["O", 0.7233, 0.075, 0.4419], ["Mg", 0.942, 0.1978, 0.8362], ["O", 0.7985, 0.1197, 0.7875], ["O", 0.4368, 0.4277, 0.8795], ["O", 0.6887, 0.9182, 0.8665], ["O", 0.0475, 0.9222, 0.1254], ["O", 0.122, 0.5453, 0.2944], ["O", 0.7042, 0.7358, 0.0812], ["O", 0.1481, 0.2616, 0.0458], ["Al", 0.8047, 0.9634, 0.7652], ["Mg", 0.806, 0.3592, 0.0897], ["O", 0.8865, 0.9959, 0.6178], ["O", 0.5626, 0.8321, 0.3302], ["Mg", 1.0, 0.0505, 0.2397], ["O", 0.6362, 0.2162, 0.5749], ["Al", 0.5726, 0.9177, 0.7666], ["O", 0.3409, 0.744, 0.4358], ["O", 0.1689, 0.8142, 0.8536], ["O", 0.8441, 0.2303, 0.5712], ["O", 0.5677, 0.6739, 0.5244], ["O", 0.5241, 0.6163, 0.9903], ["O", 0.8281, 0.0255, 0.0276], ["O", 0.6877, 0.3144, 0.3349], ["O", 0.2861, 0.4596, 0.1091], ["O", 0.6672, 0.9816, 0.6617], ["Al", 0.4232, 0.1427, 0.8357], ["O", 0.0657, 0.0763, 0.8941], ["Mg", 0.4159, 0.7461, 0.6085], ["O", 0.4908, 0.1298, 0.9809], ["Al", 0.2783, 0.0342, 0.5944], ["Al", 0.4251, 0.9784, 0.9953], ["O", 0.9241, 0.8754, 0.8274], ["O", 0.3685, 0.8318, 0.0164], ["O", 0.0804, 0.8533, 0.5108], ["Al", 0.1892, 0.1391, 0.9631], ["O", 0.1546, 0.1177, 0.2482], ["O", 0.2745, 0.0791, 0.4493], ["O", 0.0439, 0.2752, 0.7105], ["O", 0.4471, 0.9855, 0.8305], ["O", 0.911, 0.3101, 0.9618], ["Mg", 0.2152, 0.2635, 0.7195], ["Al", 0.3542, 0.8061, 0.295], ["Al", 0.2214, 0.7984, 0.5239], ["O", 0.7357, 0.9668, 0.2238], ["Mg", 0.9524, 0.7791, 0.425], ["O", 0.4135, 0.6838, 0.2177], ["Al", 0.0452, 0.3691, 0.9967], ["Al", 0.5451, 0.3859, 0.7751], ["Al", 0.6235, 0.6615, 0.6707], ["O", 0.8822, 0.1756, 0.2327], ["O", 0.407, 0.5947, 0.6954], ["O", 0.4695, 0.2211, 0.4488], ["Mg", 0.4381, 0.6021, 0.3814], ["Al", 0.0656, 0.4565, 0.744], ["O", 0.9451, 0.9659, 0.3799], ["O", 0.5995, 0.5449, 0.7755], ["Al", 0.7694, 0.5132, 0.7717], ["O", 0.3893, 0.2459, 0.2176], ["Mg", 0.2288, 0.2833, 0.1916], ["Mg", 0.2866, 0.3835, 0.948], ["Mg", 0.5063, 0.7588, 0.0887], ["O", 0.9458, 0.6097, 0.447], ["Al", 0.7918, 0.9618, 0.3695], ["Mg", 0.8613, 0.304, 0.3499], ["O", 0.7772, 0.6541, 0.6899], ["O", 0.3931, 0.9542, 0.2549], ["Mg", 0.3985, 0.3556, 0.3586], ["Mg", 0.9706, 0.9594, 0.9801], ["O", 0.0331, 0.4795, 0.097], ["O", 0.2001, 0.4288, 0.649], ["O", 0.7816, 0.8116, 0.4055]]}, "structure_after_r2scan": {"lattice_angstrom": [[11.254, -0.003, 0.177], [-0.003, 11.561, 0.11], [0.177, 0.11, 11.596]], "sites_fractional": [["O", 0.0576, 0.6199, 0.7917], ["Al", 0.5636, 0.9563, 0.2395], ["Al", 0.4474, 0.5845, 0.8483], ["Mg", 0.7153, 0.8948, 0.0167], ["O", 0.6914, 0.6237, 0.316], ["O", 0.2842, 0.04, 0.0339], ["O", 0.3583, 0.1453, 0.6651], ["O", 0.2065, 0.8313, 0.2701], ["Al", 0.75, 0.0921, 0.5937], ["O", 0.1367, 0.402, 0.8633], ["Al", 0.7768, 0.1029, 0.1423], ["O", 0.5316, 0.7708, 0.7295], ["O", 0.3344, 0.4868, 0.4598], ["Mg", 0.7813, 0.7464, 0.2266], ["O", 0.0374, 0.1484, 0.4739], ["O", 0.9199, 0.4714, 0.6962], ["O", 0.1583, 0.6912, 0.0896], ["Mg", 0.9005, 0.7032, 0.8096], ["Al", 0.6785, 0.4722, 0.2757], ["O", 0.301, 0.6427, 0.89], ["O", 0.2231, 0.7155, 0.6403], ["O", 0.9874, 0.3822, 0.4809], ["Mg", 0.6668, 0.1757, 0.897], ["O", 0.7957, 0.577, 0.9029], ["O", 0.1312, 0.0204, 0.6384], ["Al", 0.1935, 0.6925, 0.7835], ["O", 0.7063, 0.3658, 0.7645], ["O", 0.5726, 0.1085, 0.2723], ["Al", 0.0156, 0.9941, 0.5286], ["Al", 0.6431, 0.733, 0.4091], ["Al", 0.0877, 0.7857, 0.191], ["Mg", 0.0921, 0.9433, 0.7811], ["O", 0.537, 0.2284, 0.7772], ["Mg", 0.5286, 0.2025, 0.1251], ["Mg", 0.4451, 0.5287, 0.1361], ["O", 0.5583, 0.9328, 0.0861], ["Al", 0.6219, 0.1945, 0.397], ["Al", 0.9604, 0.5661, 0.3058], ["O", 0.4471, 0.3743, 0.6436], ["Al", 0.2537, 0.7575, 0.9801], ["O", 0.7472, 0.4553, 0.5467], ["O", 0.2103, 0.3128, 0.3599], ["Al", 0.6874, 0.5969, 0.0139], ["Al", 0.4773, 0.2304, 0.6021], ["Mg", 0.3998, 0.1136, 0.3298], ["O", 0.512, 0.4715, 0.2847], ["O", 0.3375, 0.9012, 0.5801], ["Mg", 0.2329, 0.9804, 0.1842], ["O", 0.2903, 0.2128, 0.8669], ["Al", 0.1557, 0.5412, 0.1392], ["O", 0.9548, 0.7177, 0.2513], ["O", 0.6873, 0.478, 0.1134], ["O", 0.6964, 0.2142, 0.0692], ["Al", 0.9909, 0.2556, 0.5719], ["O", 0.8561, 0.4603, 0.2714], ["Al", 0.8945, 0.4976, 0.5447], ["Mg", 0.1589, 0.4542, 0.4343], ["Al", 0.3403, 0.4843, 0.6105], ["Al", 0.7313, 0.3251, 0.6184], ["Al", 0.1649, 0.1713, 0.3872], ["O", 0.7208, 0.0769, 0.442], ["Mg", 0.9446, 0.1894, 0.836], ["O", 0.7975, 0.1109, 0.8007], ["O", 0.4365, 0.4298, 0.8822], ["O", 0.6923, 0.8894, 0.8564], ["O", 0.0521, 0.9213, 0.1293], ["O", 0.1147, 0.5406, 0.2888], ["O", 0.7066, 0.7346, 0.0795], ["O", 0.1524, 0.2624, 0.0421], ["Al", 0.8055, 0.9615, 0.7654], ["Mg", 0.8054, 0.3537, 0.0817], ["O", 0.8795, 0.9919, 0.6162], ["O", 0.5556, 0.8283, 0.3268], ["Mg", 0.9978, 0.0492, 0.2381], ["O", 0.6325, 0.2172, 0.5739], ["Al", 0.5698, 0.9098, 0.7675], ["O", 0.3366, 0.7377, 0.4345], ["O", 0.1703, 0.8208, 0.8683], ["O", 0.8414, 0.2245, 0.5851], ["O", 0.5652, 0.6747, 0.5272], ["O", 0.5279, 0.6156, 0.9879], ["O", 0.8317, 0.0156, 0.0329], ["O", 0.6912, 0.3188, 0.3367], ["O", 0.285, 0.4583, 0.1085], ["O", 0.6582, 0.9878, 0.6665], ["Al", 0.4249, 0.1382, 0.8322], ["O", 0.0715, 0.0735, 0.8972], ["Mg", 0.4098, 0.7436, 0.6109], ["O", 0.4955, 0.1297, 0.9762], ["Al", 0.28, 0.0375, 0.589], ["Al", 0.4298, 0.9799, 0.9981], ["O", 0.9287, 0.8775, 0.8275], ["O", 0.3737, 0.8344, 0.0218], ["O", 0.0787, 0.8515, 0.5034], ["Al", 0.1922, 0.1367, 0.9653], ["O", 0.1534, 0.1191, 0.2479], ["O", 0.2733, 0.0877, 0.4471], ["O", 0.0469, 0.2538, 0.707], ["O", 0.4478, 0.983, 0.8352], ["O", 0.9129, 0.3046, 0.9558], ["Mg", 0.2121, 0.2774, 0.7306], ["Al", 0.3617, 0.8065, 0.2968], ["Al", 0.2241, 0.8081, 0.5224], ["O", 0.7368, 0.9622, 0.2305], ["Mg", 0.9472, 0.7781, 0.43], ["O", 0.4148, 0.6831, 0.2161], ["Al", 0.0467, 0.3652, 0.9879], ["Al", 0.5392, 0.3867, 0.7729], ["Al", 0.6251, 0.664, 0.6676], ["O", 0.88, 0.1754, 0.2262], ["O", 0.3948, 0.589, 0.6978], ["O", 0.4688, 0.2241, 0.4456], ["Mg", 0.4334, 0.5995, 0.3749], ["Al", 0.0696, 0.4751, 0.746], ["O", 0.9435, 0.9664, 0.3803], ["O", 0.5966, 0.5439, 0.766], ["Al", 0.7682, 0.514, 0.7672], ["O", 0.391, 0.2472, 0.2149], ["Mg", 0.2279, 0.2843, 0.1888], ["Mg", 0.2884, 0.3771, 0.9525], ["Mg", 0.512, 0.758, 0.0875], ["O", 0.9472, 0.6085, 0.4545], ["Al", 0.7892, 0.9617, 0.3738], ["Mg", 0.867, 0.3047, 0.342], ["O", 0.7796, 0.6573, 0.6884], ["O", 0.3956, 0.9579, 0.2561], ["Mg", 0.3977, 0.3552, 0.3532], ["Mg", 0.9782, 0.9525, 0.9821], ["O", 0.0333, 0.475, 0.0832], ["O", 0.19, 0.4376, 0.6424], ["O", 0.7748, 0.8138, 0.4131]]}, "run_times": ["r²SCAN and HSE06 on the channel in our DFT code, 2 runs (3 to 12 atoms): 22 to 28 s each on 16 vCPUs (AMD EPYC, Intel Xeon).", "melt, quench and vibrations of the glass with PET-MAD, 6 runs (131 atoms): 1,795 to 3,274 s each on 4 vCPUs (AMD EPYC, Intel Xeon).", "r²SCAN relaxation of the glass in our DFT code, 6 runs (131 atoms): 74 to 202 s each on 16 vCPUs (AMD EPYC, Intel Xeon).", "levels of the glass in our DFT code, once with HSE06 and twice with dielectric-dependent PBE0, 6 runs (131 atoms): 227 to 406 s each on 16 vCPUs (AMD EPYC).", "melt and quench of the film with PET-MAD, 16 runs (150 atoms): 1,201 to 4,047 s each on 4 vCPUs (AMD EPYC, Intel Xeon).", "relaxation of the sheet on the film with PET-MAD and D3, 16 runs (186 atoms): 597 to 1,230 s each on 4 vCPUs (AMD EPYC).", "r²SCAN+rVV10 relaxation of the stack in our DFT code, 16 runs (186 atoms): 49 to 216 s each on 16 vCPUs (AMD EPYC, Intel Xeon)."]}